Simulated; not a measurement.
{"formula": "Cs3Ag2ScF9", "space_group": "P-3m1", "property": "orbital make-up of the electronic states", "method": {"name": "r²SCAN, with Löwdin's projections of the states", "program": "our DFT code", "known_error": "In our tests on 61 crystals, our DFT code and VASP agreed within 0.05 eV on a centre and 1 point on a share nine times in ten, but another choice of orbitals often changes a share by 10 to 60% of itself, and typically moves a centre by 0.1 eV, or by 0.3 for an early metal's d and 0.7 for a metal's p."}, "notes": ["Our DFT code projects the states on free atoms' orbitals, made orthogonal by Löwdin's method, and our own script averages over energy, so counts and shares are approximate.", "A shell's centre is the mean energy of the middle 80% of its filled states, over all its element's atoms, and its marks are the means around their 10% and 90% points. Its count includes its share of the bonds, so a formally empty shell has one too.", "What a shell has below the lowest energy that is counted, as in the 2s bands of N, O and F, is left out, so its count can be short.", "Energies are from the Fermi level, and states are counted down to −12 eV, or −17 for Cs 5p. A shell may have gaps between its marks, so its centre is a mean and needn't be a level. Weight in a distant band can pull a mark far out, and the centre too.", "Densities of states are of both spins, and are converged to about 5%, except beside narrow peaks and in dips. Those at the Fermi level are averaged over about 0.1 eV, so beside a steep edge they take in its tail.", "The empty d shell of Cs isn't projected on, though those of Ca, Sr and Ba are. So the other atoms' figures take in part of that weight, and can read up to about a fifth higher than they would beside one of those three.", "The rest of the states lies in shells that aren't named, such as most elements' outer s, or in no orbital, as between the atoms. Most metals' empty p shells aren't projected on, so their neighbours' counts and shares take in part of that weight.", "The d shell of Sc is wide enough to take in part of the neighbours' states, so its weight in the filled states and at the Fermi level can be too high.", "These states are calculated without spin–orbit coupling, which would split Cs 5p.", "The remaining notes are on the crystal's structure and ground state.", "Without a U, r²SCAN can turn an insulating oxide or halide with moments into a metal.", "r²SCAN can give a metal moments that are too large, or that the real one lacks, and can choose the wrong order."], "caution": "Some of these results are doubtful; see the notes after them.", "structure": {"cell": {"a": 6.294, "c": 7.761}, "sites": [["Cs", "1a", 0, 0, 0], ["Cs", "2d", "1/3", "2/3", 0.3188], ["Ag", "2d", "1/3", "2/3", 0.8296], ["Sc", "1b", 0, 0, 0.5], ["F", "3e", 0.5, 0, 0], ["F", "6i", 0.1525, 0.8475, 0.6493]], "relaxed_in": "r²SCAN", "starting_structure": "a calculated one from the Alexandria database"}, "values": {"filled_shells": {"Cs 5p": {"electrons_per_atom": 5.9, "centre_eV": -6.86, "lower_mark_eV": -7.2, "upper_mark_eV": -5.2}, "Ag 4d": {"electrons_per_atom": 9.6, "centre_eV": -2.24, "lower_mark_eV": -4.5, "upper_mark_eV": -1.0}, "Sc 3d": {"electrons_per_atom": 1.0, "centre_eV": -4.65, "lower_mark_eV": -6.1, "upper_mark_eV": -3.4}, "F 2p": {"electrons_per_atom": 5.7, "centre_eV": -3.82, "lower_mark_eV": -5.2, "upper_mark_eV": -2.4}}, "states_at_the_fermi_level_per_eV_per_atom": 0.21, "mean_states_per_eV_per_atom_in_ranges_from_the_fermi_level": {"−1.5 to 0 eV": 0.24, "−0.3 to 0 eV": 0.082, "0 to 0.3 eV": 0.22, "0 to 1.5 eV": 0.044}, "shares_at_the_fermi_level_percent": {"Ag 4d": 61, "F 2p": 36, "Sc 3d": 1, "the rest": 2}, "states_at_the_fermi_level_per_eV_per_atom_of_its_element": {"Ag 4d": 0.94, "Sc 3d": 0.022, "F 2p": 0.12}}, "ground_state": {"method": "r²SCAN", "program": "our DFT code", "energy_above_hull_meV_per_atom": 16, "magnetic_order": "ferromagnetic", "kind_of_order_is_decided_in_this_method": false}, "notes_on_the_results": {"notes": ["Averaged over about 0.1 eV, the curve that gives the ranges' means has 0.340 at its own Fermi level, so the figures at the Fermi level depend much on how the states are smeared and sampled.", "Within 1.5 eV of the Fermi level the density of states, per eV and atom and averaged over about 0.1 eV, is highest (0.49) at −0.55 eV. It stays above half of that from −0.68 to −0.43 eV. Within 1.5 eV of the Fermi level it is lowest (0.000) at the upper end of that range.", "The remaining notes are on the crystal's structure and ground state.", "The magnetic order is undecided, since the lowest states are too close to rank with confidence.", "The Ag ions lie on a symmetry axis and, by a rough count from the net moment, may have their d level partly filled. Uniform strains that split it led to no clearly lower state, but no run started from a Jahn–Teller distortion that alternates from ion to ion. So r²SCAN could have missed a gap that needs such a distortion, or an order of the orbitals or charges.", "The ground state's Fermi level lies about 0.2 eV below a gap of about 3.6 eV, with 1 hole between them for every 15 atoms."]}, "run_times": {"this_property": ["Our DFT code, r²SCAN single point with density of states (15 atoms, 245 k-points, 1,296-point k-mesh for the density of states, spin-polarised): 78 s on 16 vCPUs (Intel Xeon)."]}}